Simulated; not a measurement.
{"formula": "Mg2ZnMoO6", "space_group": "R3", "property": "second-order optical susceptibility", "method": {"name": "r²SCAN perturbation theory to third order, for the electrons at low frequency with the ions held", "program": "The DFT code, with our own scripts for the figures over directions", "known_error": "In our tests on 17 crystals with gaps over 1.5 eV in r²SCAN, a main entry was typically 15% from the one measured with infrared light and at worst 3 times it, in NaNO₂, and small entries were far rougher."}, "notes": ["The response has local fields but no excitons, and keeps r²SCAN's own gap, which is about 2.6 eV on its k-mesh, though a mesh can miss the band edges.", "d is half of χ⁽²⁾, in Voigt's notation with x along a and z along c. Symmetry, and Kleinman's at low frequency, gives the entries that aren't listed, and all change sign in the inverted crystal.", "A powder's d is Kurtz and Perry's root mean square over orientations, which ignores phase matching. The largest d is a size, without its sign.", "Miller's ratio is the powder's d over the cube of the mean linear susceptibility.", "r²SCAN can make the gap of an oxide of Zn far too narrow and the electrons' response too large, as in our tests it made ZnO's d₃₃ three times what Zu et al. (arXiv:2304.14532) measured.", "The remaining notes are on the crystal's structure and ground state.", "The gap in r²SCAN is typically 20 to 30% too narrow, by our tests."], "structure": {"cell": {"a": 5.165, "c": 14.15}, "sites": [["Mg", "3a", 0, 0, 0], ["Mg", "3a", 0, 0, 0.4951], ["Zn", "3a", 0, 0, 0.7503], ["Mo", "3a", 0, 0, 0.2918], ["O", "9b", 0.021, 0.3426, 0.9049], ["O", "9b", 0.0477, 0.6746, 0.0602]], "relaxed_in": "r²SCAN", "starting_structure": "a calculated one from the Alexandria database"}, "values": {"powder_d_pm_per_V": 8.7, "largest_d_with_pump_and_harmonic_polarised_alike_pm_per_V": 12.0, "light_polarised_for_that_d": "at θ = 60° from z and φ = −39° from x", "d_pm_per_V": {"d31": 8.55, "d22": 3.53, "d11": -1.72, "d33": -1.02}, "refractive_indices_for_light_polarised": {"across c": 2.13, "along c": 1.964}, "miller_ratio_pm_per_V": 0.24}, "ground_state": {"method": "r²SCAN", "program": "dft", "energy_above_hull_meV_per_atom": 47, "magnetic_order": "none"}, "run_times": {"this_property": ["r²SCAN DFPT Raman tensors and χ⁽²⁾ with their ground state (10 atoms, 5×5×5 k-mesh, further k-points of its own for the field's response): 31 s on 16 vCPUs (AMD EPYC)."]}}